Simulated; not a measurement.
{"formula": "ErCoSi", "space_group": "Pnma", "property": "Bader charges", "method": {"name": "r²SCAN, with Bader's analysis of the density", "program": "our DFT code", "known_error": "In our tests on ten compounds of lanthanides with 4f in the core, our DFT code's charge on the lanthanide was 0.03 to 0.08 e higher than VASP's, and no other element's differed by more."}, "notes": ["A Bader charge is not an oxidation state: in a salt it's usually smaller, and in an alloy it also counts how the atoms share the space.", "Our own script averages the atoms' charges, and gives any maximum of the density on a bond between two like atoms of a non-metal or metalloid to those atoms.", "Electrons between the atoms, as in an electride, count as an atom's unless the density has a maximum there.", "The remaining notes are on the crystal's structure and ground state.", "A real form can lie above another if it is made at high pressure or temperature. DFT can also misrank two forms, as r²SCAN puts rutile above anatase, and hcp Co above bcc.", "Er is calculated as trivalent, with its 4f electrons held in the core, so their moment and levels are left out. Its PAW file is pslibrary's, regenerated with an added f projector that was set by agreement with VASP.", "r²SCAN puts the magnetic metals Cr, Fe and Co too low in energy beside many of their compounds, so one that has been made can seem unstable, most of all where that element is among its competing phases.", "r²SCAN can give a metal moments that are too large, or that the real one lacks, and can choose the wrong order."], "caution": "The crystal's structure or ground state is in some doubt; see the notes after the results.", "structure": {"cell": {"a": 6.807, "b": 4.165, "c": 6.856}, "sites": [["Er", "4c", 0.019, 0.25, 0.1929], ["Co", "4c", 0.3473, 0.25, 0.9322], ["Si", "4c", 0.1957, 0.25, 0.6042]], "relaxed_in": "r²SCAN", "starting_structure": "a calculated one from the Materials Project"}, "values": {"mean_charges_e": {"Er": 1.49, "Co": -0.69, "Si": -0.8}, "mean_basin_volumes_Å3": {"Er": 14.9, "Co": 15.2, "Si": 18.5}}, "ground_state": {"method": "r²SCAN", "program": "our DFT code", "energy_above_hull_meV_per_atom": 17, "magnetic_order_without_4f_moments": "antiferromagnetic"}, "notes_on_the_results": {"notes": ["The remaining notes are on the crystal's structure and ground state.", "The crystal lies 17 meV per atom above another structure of this formula, one built by analogy with a form of TbCoSi, in space group P4/nmm."]}, "run_times": {"this_property": ["Our DFT code, r²SCAN single point with Bader charges (12 atoms, 450 k-points, spin-polarised): 72 s on 16 vCPUs (AMD EPYC)."]}}